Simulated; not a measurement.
{"series": "BH3* → BH2* + H* on Ru(10-15)", "what_changes": "the layer that covers the face", "about": "These values are gathered from the members' own records, and the series may have further members that aren't given here. A pair of members is compared in the methods that have both. The methods disagree on it if two put it in opposite orders, each by more than any stated margin, and it's otherwise too close to tell if one is within that margin. Signs are counted likewise. A percentage is null where the mean size is within the margin. Agreement between methods doesn't show that they're right.", "quantities": [{"quantity": "the top above the free molecule, in eV", "methods_and_checks": ["Plane-wave PAW DFT. rev-vdW-DF2 made the structures and vibrations, from starts that learned potentials proposed, and r²SCAN+rVV10, optB88-vdW and RPBE are single points on those structures. optB88-vdW is close kin to rev-vdW-DF2, so their agreement shows little. RPBE has no dispersion, so it binds large fragments too weakly, to the slab and to each other. A star marks what is adsorbed. Energies are electronic, with no zero-point energy unless they say so. PET-MAD ran with D3 dispersion. A covered cell keeps its whole layer, and no barrier to getting through that is counted. Against 15 barriers of small molecules on Ru, Rh, Ir and NiAl, derived from measurements (three are those of functionals that match molecular beams, one of them RPBE), the mean absolute error was 0.41 eV (46% of the mean size) in rev-vdW-DF2, 0.50 (55%) in r²SCAN+rVV10, 0.35 (39%) in optB88-vdW and 0.16 (18%) in RPBE. On average rev-vdW-DF2 put the 7 from the gas 0.56 eV (77%) too low, the 5 splittings on the surface 0.29 eV (31%) too low and the 3 recombinations 0.28 eV (22%) too high. In rev-vdW-DF2, 29 differences between them of over 0.2 eV (0.87 on average) were 58% off, and 86% had the right sign. So rev-vdW-DF2 missed our pass mark (0.2 eV and 25%, with differences under 50% off and 85% right in sign). RPBE met it. Trends between faces are barely tested. No measured case had a halogen, a precursor or a large ligand, or was on Mo or a silicide. That check is of clean faces. Among spectators only two values were checked, water's binding among O on Ru and CO's barrier to burning among O on Rh (with 0.44 of a layer, against the measured 0.5), and the mean absolute error was 0.18 eV (20% of the mean size) in rev-vdW-DF2, 0.33 (37%) in r²SCAN+rVV10, 0.18 (21%) in optB88-vdW and 0.27 (30%) in RPBE. These are too few for a pass."], "members": [{"member": "none", "rev-vdW-DF2": -2.86, "r²SCAN+rVV10": -3.16, "optB88-vdW": -2.57, "RPBE": -2.2}, {"member": "acac*, 3 in the cell, or 1.8 a nm² (acac is acetylacetonate, C5H7O2)", "note": "Its own record lists doubts.", "rev-vdW-DF2": -2.55, "r²SCAN+rVV10": -2.82, "optB88-vdW": -2.27, "RPBE": -1.84}, {"member": "Me-amd*, 4 in the cell, or 2.4 a nm² (Me-amd is N,N'-dimethylacetamidinate, C4H9N2)", "note": "Its own record lists doubts.", "rev-vdW-DF2": -2.61, "r²SCAN+rVV10": -2.81, "optB88-vdW": -2.35, "RPBE": -2.15}, {"member": "B*, 16 in the cell, or 11.8 a nm²", "rev-vdW-DF2": -2.56, "r²SCAN+rVV10": -2.78, "optB88-vdW": -2.31, "RPBE": -1.92}], "agreement": {"margin": 0.05, "all methods but RPBE": {"on_each_member's_sign": {"agree": 4, "disagree": 0}, "on_each_pair's_order": {"agree": 3, "disagree": 0, "too_close_to_tell": 3}}, "all methods": {"on_each_member's_sign": {"agree": 4, "disagree": 0}, "on_each_pair's_order": {"agree": 2, "disagree": 0, "too_close_to_tell": 4}}, "r²SCAN+rVV10 against rev-vdW-DF2": {"on_each_member's_sign": {"agree": 4, "disagree": 0}, "on_each_pair's_order": {"agree": 3, "disagree": 0, "too_close_to_tell": 3}, "mean_difference": -0.248, "mean_absolute_difference_as_percent_of_the_mean_size": 9.4, "mean_absolute_difference_in_changes_between_members_as_percent_of_their_mean_size": 35.7}, "optB88-vdW against rev-vdW-DF2": {"on_each_member's_sign": {"agree": 4, "disagree": 0}, "on_each_pair's_order": {"agree": 4, "disagree": 0, "too_close_to_tell": 2}, "mean_difference": 0.27, "mean_absolute_difference_as_percent_of_the_mean_size": 10.2, "mean_absolute_difference_in_changes_between_members_as_percent_of_their_mean_size": 14.3}, "RPBE against rev-vdW-DF2": {"on_each_member's_sign": {"agree": 4, "disagree": 0}, "on_each_pair's_order": {"agree": 3, "disagree": 0, "too_close_to_tell": 3}, "mean_difference": 0.617, "mean_absolute_difference_as_percent_of_the_mean_size": 23.3, "mean_absolute_difference_in_changes_between_members_as_percent_of_their_mean_size": 78.6}}}]}